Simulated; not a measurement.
{"formula": "C2H2ClN3", "space_group": "Pca2_1", "property": "refractive index and optical absorption", "method": {"name": "r²SCAN+rVV10 by independent particles, moved to HSE06's gap, without excitons, local fields, phonons or spin–orbit coupling", "program": "dft", "known_error": "In our tests on three crystals of molecules or rare-gas atoms the refractive index was 6 to 9% too high, partly because their relaxed cells are denser than the measured ones."}, "notes": ["Local fields, which are strong in a molecule or a molecular ion, would lower the index most along its bonds, and can halve the birefringence.", "The onsets rest on HSE06's gap, which is too narrow in such crystals, and leave out excitons, which lower a real edge and so take back much of that error, or reverse it. In our two tests, that gap lay 0.3 and 0.4 eV above the measured edge of absorption.", "Coordinates of k are in the reciprocal axes of the conventional cell.", "The remaining notes are on the crystal's structure and ground state.", "In a crystal of molecules, the gap in r²SCAN+rVV10 was typically 35 to 45% narrower than by G₀W₀ in our tests."], "structure": {"cell": {"a": 10.637, "b": 3.585, "c": 9.777}, "sites": [["C", "4a", 0.1307, 0.2352, 0], ["C", "4a", 0.2113, 0.0101, 0.403], ["H", "4a", 0.1202, 0.8928, 0.379], ["H", "4a", 0.2093, 0.0784, 0.703], ["N", "4a", 0.0994, 0.2458, 0.8696], ["N", "4a", 0.2028, 0.0987, 0.8093], ["N", "4a", 0.2455, 0.0923, 0.0272], ["Cl", "4a", 0.0341, 0.395, 0.1257]], "relaxed_in": "r²SCAN+rVV10", "starting_structure": "a measured one from the Crystallography Open Database"}, "values": {"refractive_index_at_long_wavelengths": 1.72, "electronic_permittivity": 2.96, "refractive_index_at_589_nm": 1.74, "refractive_index_at_589_nm_by_polarisation": {"along a": 1.78, "along b": 1.57, "along c": 1.87}, "birefringence_at_long_wavelengths": 0.284, "birefringence_at_589_nm": 0.302, "abbe_number": 43, "onset_of_direct_absorption_at_1_per_μm_eV": 6.1, "onset_above_band_gap_eV": 0.1, "onset_of_direct_absorption_at_10_per_μm_eV": 6.31, "direct_absorption_at_589_nm_per_μm": 0, "efficiency_of_an_ideal_solar_cell_0.5_μm_thick_by_direct_absorption_percent": 0.0}, "ground_state": {"method": "r²SCAN+rVV10", "program": "dft", "energy_above_hull_meV_per_atom": 265, "magnetic_order": "none"}, "notes_on_the_results": {"notes": ["Every transition is moved up by 1.01 eV, which makes the least direct gap 6.07 eV, as in HSE06. The band gap in HSE06 is 6.00 eV, and without phonons nothing is absorbed between the two.", "The transition across r²SCAN+rVV10's least direct gap, at the zone-boundary point k = (0, 0.5, 0), is weak: its Kane energy 2|p|²/m is 0.49 eV, as a mean over polarisations (1.5 along a, 0.00 along b and 0.00 along c). The first transition at that point whose mean Kane energy is 1 eV or more lies 1.08 eV higher.", "Some polarisation reaches 1 per μm at 6.07 eV, and at 6.27 eV all of them do, a spread of 0.20 eV. By axis, it is first reached at 6.07 eV along a, 6.27 eV along b and 6.17 eV along c.", "Up to 13 eV, the mean ε₂, smoothed by 0.1 eV, has peaks of 3.4 at 6.6 eV, 5.2 at 7.6 eV, 3.2 at 8.7 eV and 6.4 at 12.8 eV.", "The remaining notes are on the crystal's structure and ground state.", "Its volume ends 7% smaller than in the measured structure from which it began. The calculation leaves out thermal and zero-point expansion."]}, "run_times": {"this_property": ["HSE06 single point with band energies (32 atoms, 12 k-points, bands at 4 k-points): 23 s on 16 vCPUs (AMD EPYC).", "r²SCAN+rVV10 single point with independent-particle optics (32 atoms, 60 k-points, 30-point k-mesh for the optics, 150 bands, k·p interpolation between the k-points): 28 s on 16 vCPUs (AMD EPYC).", "r²SCAN+rVV10 single point with independent-particle optics (32 atoms, 60 k-points, 1 k-point for the optics, 56 empty bands): 21 s on 16 vCPUs (AMD EPYC).", "Together these used 19 vCPU-minutes."]}}